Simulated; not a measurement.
{"material": "amorphous Hf₀.₆P₀.₄O₁.₆N₀.₄ on 4H-SiC", "family": "amorphous insulators on GaN and silicon carbide", "design": {"channel": "4H-SiC", "host": "Hf", "guest": "P", "share": 0.4, "nitrogen": 0.2}, "what": "one cell of amorphous Hf₀.₆P₀.₄O₁.₆N₀.₄", "formula": "Hf21N14O56P14", "method": "Quenched from the melt with the learned potential PET-MAD, which also gave the vibrations, and relaxed with its cell in r²SCAN (our DFT code). The gap with vibrations is from one snapshot, so its difference from the gap at rest is noisy. A gap is at Γ. It passes over one filled level for every 20 anions, and up to as many empty ones that are spread over fewer than ten atoms. The optical permittivity is from r²SCAN in VASP.", "check_against_measurements": {"summary": "Barriers for holes were compared with 18 photoemission values from three groups, mostly of simple oxides on GaN. A change of insulator within one group's values was 0.63 eV off, against 1.03 eV for predicting no change, but among the metal oxides alone it was hardly better than predicting no change. Barriers for electrons failed the same check (1.6 eV off, no better than no change), and oxynitrides, the interface's own dipole and the other properties are unchecked.", "properties": {"barrier for holes": {"bar": "missed, with an error in a change of 0.63 eV, where 0.5 was allowed and predicting no change gives 1.03", "least_change_taken_as_resolved": "0.65 eV"}}, "failed": {"barrier for electrons": "an error in a change of 1.63 eV, against a bar of 0.50 and 1.60 for predicting no change"}}, "known_limit": "Against 12 measured cases on GaN and SiC, ten of this method's conduction edges were within about 0.8 eV, as often high as low. MgO's was about 3 eV too low, and that of an oxide of Al and Ti 1.5 eV too high. So a change in the barrier for electrons between insulators was no better than predicting none.", "caveats": ["By our own rule, a cell is partly crystallised if its cations' strongest Bragg peak is over half a perfect crystal's. Glassy ones have 0.15 to 0.4 of it, and some lie between.", "The hybrid's gaps of these glasses can miss those of real films by about 2 eV either way. Silica's is 9.9 eV against a measured 8.9 (Afanas'ev and Stesmans, 2000), and MgO's barriers on GaN are 2.3 eV for holes and 0.1 for electrons, against a measured 1.2 and 2.8 (Supardan and colleagues, 2019)."], "quench_ps": 14.1, "partly_crystallised": false, "density_g_cm3": 5.66, "optical_permittivity_zz": 3.197, "gap_ev": {"r2scan": 3.954, "hse06": 4.908, "dielectric_dependent_pbe0": 6.221, "dielectric_dependent_pbe0_with_vibrations": 6.21}, "cations": {"Hf": {"anions_around": 5.952, "median_bond_angstrom": 2.13}, "P": {"anions_around": 3.929, "median_bond_angstrom": 1.557}}, "largest_force_left_ev_angstrom": 0.042, "structure_from_learned_potential": {"lattice_angstrom": [[11.587, 0.0, 0.0], [0.0, 11.587, 0.0], [0.0, 0.0, 11.587]], "sites_fractional": [["Hf", 0.1499, 0.954, 0.5347], ["N", 0.8196, 0.5589, 0.7894], ["Hf", 0.29, 0.4493, 0.938], ["P", 0.8547, 0.458, 0.8731], ["Hf", 0.9898, 0.8055, 0.3623], ["O", 0.669, 0.5161, 0.4436], ["O", 0.0432, 0.4491, 0.2151], ["P", 0.5155, 0.5573, 0.0906], ["P", 0.8368, 0.6178, 0.6687], ["O", 0.1485, 0.8143, 0.0914], ["P", 0.7872, 0.7696, 0.9804], ["O", 0.1443, 0.1724, 0.6735], ["N", 0.5095, 0.8544, 0.6126], ["O", 0.3281, 0.718, 0.6256], ["O", 0.9937, 0.0149, 0.5467], ["O", 0.8652, 0.8454, 0.4589], ["O", 0.6439, 0.726, 0.4011], ["Hf", 0.7355, 0.3578, 0.3832], ["N", 0.3834, 0.5461, 0.0743], ["N", 0.4979, 0.0741, 0.5253], ["O", 0.3804, 0.1816, 0.6829], ["Hf", 0.7404, 0.5291, 0.1396], ["O", 0.9034, 0.7417, 0.9124], ["Hf", 0.685, 0.0185, 0.0533], ["Hf", 0.5715, 0.3045, 0.0892], ["O", 0.7273, 0.1588, 0.3699], ["P", 0.9809, 0.5135, 0.3106], ["O", 0.3509, 0.1373, 0.9126], ["O", 0.8472, 0.2654, 0.2423], ["O", 0.3055, 0.0194, 0.5902], ["O", 0.0461, 0.92, 0.2439], ["N", 0.5834, 0.6347, 0.1775], ["O", 0.2169, 0.2109, 0.256], ["O", 0.8015, 0.8948, 0.014], ["Hf", 0.1075, 0.2951, 0.7958], ["N", 0.9046, 0.5512, 0.5727], ["O", 0.51, 0.6342, 0.5417], ["P", 0.6411, 0.6321, 0.4904], ["Hf", 0.2751, 0.6963, 0.074], ["O", 0.0374, 0.3704, 0.6294], ["O", 0.1569, 0.5627, 0.0221], ["O", 0.4346, 0.3695, 0.894], ["Hf", 0.2536, 0.7837, 0.7722], ["Hf", 0.9735, 0.0505, 0.8933], ["O", 0.3839, 0.7733, 0.1799], ["Hf", 0.7642, 0.1896, 0.7974], ["O", 0.664, 0.1685, 0.1622], ["N", 0.8841, 0.7484, 0.6844], ["Hf", 0.5353, 0.7954, 0.2544], ["O", 0.0295, 0.4649, 0.4258], ["O", 0.6092, 0.9116, 0.1649], ["O", 0.6095, 0.1966, 0.7146], ["O", 0.3647, 0.9136, 0.8061], ["P", 0.1074, 0.935, 0.1274], ["P", 0.5375, 0.9396, 0.506], ["O", 0.5749, 0.9829, 0.9282], ["O", 0.8226, 0.0443, 0.1983], ["N", 0.9434, 0.9259, 0.78], ["O", 0.7109, 0.6545, 0.6053], ["O", 0.7805, 0.3536, 0.8374], ["P", 0.9582, 0.7907, 0.7933], ["O", 0.7018, 0.9233, 0.7281], ["O", 0.0896, 0.2141, 0.4365], ["O", 0.0045, 0.6428, 0.3004], ["P", 0.7767, 0.1557, 0.245], ["Hf", 0.8321, 0.9303, 0.6132], ["N", 0.8718, 0.3261, 0.5035], ["O", 0.1654, 0.9233, 0.7118], ["O", 0.1183, 0.8047, 0.4671], ["O", 0.4835, 0.8923, 0.3958], ["O", 0.6789, 0.7531, 0.9073], ["Hf", 0.0411, 0.4439, 0.0418], ["N", 0.6032, 0.474, 0.0279], ["Hf", 0.2621, 0.0607, 0.7726], ["Hf", 0.6602, 0.1537, 0.5441], ["O", 0.4995, 0.6997, 0.7539], ["Hf", 0.9781, 0.1887, 0.5831], ["N", 0.3164, 0.2082, 0.46], ["Hf", 0.4811, 0.2218, 0.8349], ["O", 0.8135, 0.1029, 0.9389], ["O", 0.1966, 0.037, 0.388], ["O", 0.4131, 0.2539, 0.1153], ["P", 0.9525, 0.4288, 0.5425], ["O", 0.0803, 0.7386, 0.8025], ["O", 0.9489, 0.1993, 0.7814], ["P", 0.3733, 0.1307, 0.553], ["O", 0.2224, 0.4219, 0.7875], ["O", 0.1354, 0.1228, 0.8867], ["O", 0.018, 0.976, 0.0405], ["N", 0.173, 0.325, 0.0016], ["O", 0.6695, 0.9628, 0.5018], ["O", 0.3072, 0.7025, 0.9114], ["N", 0.8121, 0.1167, 0.6303], ["Hf", 0.5713, 0.864, 0.8075], ["O", 0.9888, 0.4195, 0.8618], ["O", 0.6568, 0.3897, 0.2242], ["Hf", 0.2614, 0.1866, 0.0809], ["O", 0.6184, 0.3057, 0.4906], ["O", 0.2081, 0.0205, 0.1235], ["N", 0.8579, 0.4757, 0.0124], ["P", 0.2041, 0.1718, 0.3836], ["O", 0.793, 0.6932, 0.0866], ["O", 0.8492, 0.498, 0.2956], ["P", 0.4613, 0.7268, 0.631], ["O", 0.6144, 0.2133, 0.9464]]}, "structure_after_r2scan": {"lattice_angstrom": [[11.695, 0.331, -0.253], [0.331, 11.944, 0.149], [-0.253, 0.149, 11.093]], "sites_fractional": [["Hf", 0.1465, 0.9534, 0.5354], ["N", 0.8125, 0.5699, 0.7944], ["Hf", 0.309, 0.4055, 0.9703], ["P", 0.8554, 0.4612, 0.8693], ["Hf", 0.9893, 0.807, 0.3529], ["O", 0.6545, 0.5155, 0.463], ["O", 0.0386, 0.4594, 0.2171], ["P", 0.5257, 0.5671, 0.0508], ["P", 0.8377, 0.6249, 0.6695], ["O", 0.1483, 0.7948, 0.1508], ["P", 0.7966, 0.7796, 0.9898], ["O", 0.1448, 0.167, 0.6827], ["N", 0.5101, 0.8571, 0.6096], ["O", 0.3289, 0.734, 0.6271], ["O", 0.9934, 0.0215, 0.5442], ["O", 0.8692, 0.8523, 0.4491], ["O", 0.6369, 0.7134, 0.3809], ["Hf", 0.7278, 0.3771, 0.3828], ["N", 0.3965, 0.5425, 0.0527], ["N", 0.4933, 0.0687, 0.5191], ["O", 0.3849, 0.1651, 0.6877], ["Hf", 0.742, 0.5383, 0.1247], ["O", 0.9107, 0.7502, 0.9196], ["Hf", 0.6848, 0.0359, 0.0478], ["Hf", 0.5593, 0.3202, 0.0801], ["O", 0.7487, 0.1068, 0.3787], ["P", 0.9747, 0.5181, 0.3149], ["O", 0.3552, 0.1321, 0.9248], ["O", 0.8156, 0.2681, 0.2645], ["O", 0.3039, 0.0135, 0.5915], ["O", 0.0268, 0.9363, 0.2425], ["N", 0.5889, 0.6557, 0.126], ["O", 0.2019, 0.2035, 0.2481], ["O", 0.8006, 0.8996, 0.0286], ["Hf", 0.1104, 0.2936, 0.8051], ["N", 0.9038, 0.55, 0.5785], ["O", 0.5077, 0.6485, 0.5423], ["P", 0.6339, 0.6363, 0.4899], ["Hf", 0.2724, 0.6786, 0.0956], ["O", 0.0416, 0.365, 0.6347], ["O", 0.1765, 0.5421, 0.0302], ["O", 0.4617, 0.3393, 0.9068], ["Hf", 0.2581, 0.7942, 0.783], ["Hf", 0.9818, 0.0428, 0.8857], ["O", 0.3857, 0.7524, 0.1989], ["Hf", 0.7721, 0.1998, 0.7908], ["O", 0.635, 0.1757, 0.187], ["N", 0.8885, 0.7467, 0.6823], ["Hf", 0.5386, 0.7988, 0.2319], ["O", 0.0245, 0.4578, 0.4324], ["O", 0.593, 0.925, 0.137], ["O", 0.6124, 0.2011, 0.7078], ["O", 0.3736, 0.9146, 0.8099], ["P", 0.1088, 0.9207, 0.1383], ["P", 0.5369, 0.9388, 0.4971], ["O", 0.5732, 0.0211, 0.8937], ["O", 0.8177, 0.0755, 0.1699], ["N", 0.9465, 0.9213, 0.7729], ["O", 0.7135, 0.6696, 0.5977], ["O", 0.7888, 0.3612, 0.8261], ["P", 0.9639, 0.7896, 0.7941], ["O", 0.7056, 0.9206, 0.7235], ["O", 0.0783, 0.2147, 0.4319], ["O", 0.9963, 0.6419, 0.3138], ["P", 0.7592, 0.1571, 0.2536], ["Hf", 0.8348, 0.9328, 0.6079], ["N", 0.865, 0.3348, 0.5137], ["O", 0.1652, 0.9313, 0.7264], ["O", 0.1175, 0.8104, 0.4669], ["O", 0.4889, 0.8948, 0.3795], ["O", 0.6868, 0.7673, 0.9125], ["Hf", 0.049, 0.4443, 0.0395], ["N", 0.6139, 0.4775, 0.0012], ["Hf", 0.2668, 0.0598, 0.7819], ["Hf", 0.656, 0.1432, 0.5323], ["O", 0.5019, 0.7108, 0.7648], ["Hf", 0.9751, 0.1891, 0.5825], ["N", 0.3031, 0.2012, 0.4605], ["Hf", 0.4992, 0.1875, 0.8419], ["O", 0.8207, 0.0908, 0.9231], ["O", 0.1852, 0.0383, 0.3873], ["O", 0.3841, 0.283, 0.1017], ["P", 0.9496, 0.4287, 0.5502], ["O", 0.0881, 0.7402, 0.8059], ["O", 0.9542, 0.1983, 0.7813], ["P", 0.3682, 0.1194, 0.5535], ["O", 0.2428, 0.3876, 0.8066], ["O", 0.1429, 0.1135, 0.9096], ["O", 0.0363, 0.9381, 0.0199], ["N", 0.1558, 0.3098, 0.0069], ["O", 0.6664, 0.9557, 0.4985], ["O", 0.2955, 0.7485, 0.9477], ["N", 0.8113, 0.116, 0.6292], ["Hf", 0.5765, 0.8745, 0.8033], ["O", 0.9906, 0.4271, 0.8548], ["O", 0.6462, 0.413, 0.216], ["Hf", 0.2479, 0.1678, 0.0744], ["O", 0.6179, 0.2866, 0.4519], ["O", 0.2053, 0.0015, 0.1331], ["N", 0.8627, 0.4727, 0.0136], ["P", 0.1913, 0.1683, 0.3814], ["O", 0.8108, 0.6968, 0.0974], ["O", 0.8441, 0.505, 0.295], ["P", 0.4603, 0.738, 0.635], ["O", 0.6352, 0.2089, 0.9646]]}, "run_times": ["r²SCAN and HSE06 on the channel's crystal in our DFT code (8 atoms): 8 s on 16 vCPUs (Intel Xeon).", "melt, quench and vibrations of the glass with PET-MAD, 6 runs (105 atoms): 965 to 1,811 s each on 4 vCPUs (AMD EPYC, Intel Xeon).", "r²SCAN relaxation of the glass in our DFT code, 6 runs (105 atoms): 130 to 598 s each on 16 vCPUs (AMD EPYC, Intel Xeon).", "levels of the glass in our DFT code, once with HSE06 and twice with dielectric-dependent PBE0, 6 runs (105 atoms): 402 to 1,200 s each on 16 vCPUs (AMD EPYC, Intel Xeon).", "melt and quench of the insulator on the channel with PET-MAD, 10 runs (284 atoms): 793 to 1,548 s each on 16 vCPUs (AMD EPYC, Intel Xeon).", "r²SCAN relaxation of the stack in our DFT code, 10 runs (380 atoms): 249 to 449 s each on 16 vCPUs (AMD EPYC, Intel Xeon)."]}